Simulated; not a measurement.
{"formula": "CsSmGeSe4", "space_group": "P2_12_12_1", "property": "relaxed structure and ground state", "method": {"name": "AM05", "program": "VASP 6.6.1", "in_general": "The crystal is relaxed with density functional theory in VASP, a plane-wave PAW code, using AM05, a GGA functional, with spin. DFT starts from a learned potential's guess (PET-MAD or PET-OMat) where that lies near the starting structure, and from the starting structure too where the guess goes far. A few collinear magnetic orders are tried wherever a moment survives, and the relaxation keeps the starting symmetry unless such an order lowers it. All this is at 0 K, for perfectly ordered crystals, without zero-point energy, spin–orbit coupling, a Hubbard U or long-range dispersion forces. VASP gives the energies, forces and stresses, and our own optimiser moves the atoms and the cell, with the stress corrected for the finite cutoff.", "caveats": ["Sm's empty 4f level may really lie below the conduction band, and narrow the gap.", "Holding 4f in the core can leave false steps in formation energy against La and Lu, which keep it in the valence. We haven't measured them in AM05. A frozen 4f shell overstates the lanthanides' contraction. In our r²SCAN tests against measured cells, insulators' volumes were typically 2% too large with Pr or Nd and 1 to 2% too small with Dy to Tm, against 0.5% too large with Y, La or Lu.", "Our PAW files hold the 4f electrons of Sm in the core, as those of a trivalent ion, so its 4f moments and levels are left out unless a method treats that shell by name."]}, "notes": ["Sm is calculated as trivalent, with its 4f electrons held in the core, so their moment and levels are left out."], "structure": {"cell": {"a": 6.775, "b": 7.086, "c": 18.625}, "sites": [["Cs", "4a", -0.0224, 0.0038, 0.032], ["Sm", "4a", 0.2059, 0.5182, 0.7274], ["Ge", "4a", 0.2096, 0.0166, 0.3319], ["Se", "4a", 0.0544, 0.7437, 0.8541], ["Se", "4a", 0.0645, 0.5121, 0.0923], ["Se", "4a", 0.0956, 0.2584, 0.8457], ["Se", "4a", 0.0975, 0.0913, 0.2157]], "relaxed_in": "AM05", "starting_structure": "a measured one from the Crystallography Open Database", "before_relaxation": {"space_group": "P2_12_12_1", "cell": {"a": 6.707, "b": 7.067, "c": 18.334}, "sites": [["Cs", "4a", 0.007, 0.0073, 0.0307], ["Sm", "4a", 0.2068, 0.5184, 0.7265], ["Ge", "4a", 0.2108, 0.0177, 0.3356], ["Se", "4a", 0.0556, 0.7395, 0.8564], ["Se", "4a", 0.0641, 0.5145, 0.0879], ["Se", "4a", 0.0958, 0.2576, 0.8492], ["Se", "4a", 0.1034, 0.0794, 0.2161]]}}, "values": {"volume_Å3_per_atom": 31.93, "density_g_per_cm3": 4.99, "formation_energy_eV_per_atom": -1.159, "band_gap_eV": 1.69, "least_direct_gap_eV": 1.69, "magnetic_order_without_4f_moments": "none"}, "measured": ["Measured at 298 K: a = 6.707 Å, b = 7.067 Å and c = 18.334 Å (Martin and Dorhout, Inorganic Chemistry, 2003; COD 4310304). The relaxed volume is 2.9% larger. In the measured cell, the relaxed fractional coordinates put every atom within 0.20 Å of its measured place. One Cs atom's nearest Ge in the measured crystal lies at 4.05 Å, and in the relaxed one those two lie 4.29 Å apart. Either the calculation or the measurement may be at fault, since published coordinates are often much less sure than the cell."], "notes_on_the_results": {"notes": ["Relaxed CsSmGeSe₄: space group P2_12_12_1, 28 atoms in the primitive cell, 31.93 Å³ per atom, 4.99 g/cm³", "Neighbours: Cs has 8 Se at 3.57 to 3.99 Å [1 more Se at 4.60 Å]. Sm has 7 Se at 2.96 to 3.08 Å. Ge has 4 Se (1 at 2.33, 1 at 2.35 and 2 at 2.37 Å) [GeSe₄ tetrahedron, angles 101 to 118°]. Se1 and Se3 have 1 Ge at 2.37 Å, 2 Sm at 2.97 to 3.03 Å and 2 Cs at 3.83 to 3.99 Å. Se2 has 1 Ge at 2.33 Å, 1 Sm at 2.97 Å and 3 Cs (1 at 3.63, 1 at 3.71 and 1 at 3.82 Å). Se4 has 1 Ge at 2.35 Å, 2 Sm at 2.96 and 3.08 Å and 1 Cs at 3.57 Å. The shortest Sm–Ge distance is 3.55 Å.", "DFT ends in this structure both from the starting structure and from a learned potential's guess.", "Formation energy: −1.159 eV per atom, from bcc Cs (space group Im-3m), rhombohedral Sm (space group R-3m), Ge (space group Fd-3m) and trigonal Se (space group P3_121).", "Holding 4f in the core can leave false steps in formation energy against La and Lu, which keep it in the valence. We haven't measured them in AM05. A frozen 4f shell overstates the lanthanides' contraction. In our r²SCAN tests against measured cells, insulators' volumes were typically 2% too large with Pr or Nd and 1 to 2% too small with Dy to Tm, against 0.5% too large with Y, La or Lu. Sm's empty 4f level may really lie below the conduction band, and narrow the gap.", "Magnetism: no moments survive from a start with parallel spins. Sm's 4f moment is left out, since its 4f electrons are held in the core.", "Band gap (AM05): 1.69 eV, direct, at Γ."]}, "run_times": {"this_calculation": ["The learned potential PET-OMat, first guess at the structure, which DFT may not use (28 atoms): 8 s on 4 vCPUs (AMD EPYC).", "VASP, AM05 single point, 3 runs (28 atoms): from 71 s (9 k-points, spin-polarised, light settings) to 3.5 min (36 k-points) on 32 vCPUs, summing to 6.0 min.", "The learned potential PET-OMat, finite-difference Hessian to precondition DFT's relaxation, 2 runs (28 atoms): 13 to 15 s each on 4 vCPUs (AMD EPYC).", "VASP, AM05 relaxation, 2 runs (28 atoms, 9 k-points): 6.0 min (4 steps) and 8.3 min (6 steps) on 32 vCPUs.", "VASP, AM05 single point with band energies (28 atoms, 12 k-points, bands at 49 k-points): 6.2 min on 32 vCPUs (Intel Xeon).", "Together these used 14 vCPU-hours."]}}